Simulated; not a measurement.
{"film": "amorphous ZrSiO₄", "gas": "NH₃", "bond": "Si–O", "reaction": "Si–O + NH₃ → Si–NH₂ + H–O", "method": "Plane-wave PAW DFT in VASP 6.6.1, at Γ, in fixed periodic cells with one molecule and no spin. The learned potential PET-MAD, with D3(BJ), proposed paths from each bond's roomiest sides, chose the bonds that DFT repeats, and chose the optimiser's steps. r²SCAN+rVV10 converged every minimum and saddle on its own forces at 400 eV, and relaxed down both sides of each saddle. Vibrations, and the energies that an outcome or a doubt quotes, are also at those settings. The other energies are single points at those structures, at 600 eV and with harder PAW datasets for most non-metals, in r²SCAN+rVV10, r²SCAN, rev-vdW-DF2 and PBE0-D3(BJ), of which the last three may prefer other structures. The top and the products were also tried as a triplet and with opposed spins, in r²SCAN+rVV10.", "cells": "The film is modelled by 6 periodic cells, with no surface, which were chosen from 8 for a low energy, a wide gap and few dangling bonds. First the learned potential PET-MAD-S 1.6 quenched them from the melt at a median of about 70 K/ps, with springs to keep hot anions from pairing. r²SCAN, in an earlier build of our DFT code, then aged each by keeping whichever of over 100 local disturbances lowered it, and r²SCAN+rVV10 relaxed it to zero stress. This record uses 3 of them, with their atoms relaxed again in VASP.", "atoms_in_a_cell": {"O": 72, "Si": 18, "Zr": 18}, "check_against_measurements": "These reactions missed our check against the literature, which is thin, and covers only H₂O and H₂ at Si–O, Ge–O, Si–Si and Si–N. With zero-point energies, r²SCAN+rVV10's lowest energies of reaction were 0.5 to 1.6 eV under four measured enthalpies, in silica, a sodium silicate and amorphous silicon, with one sign right. That mean error of 1.1 eV, or 530% of their size, misses both our first mark of 35% and the looser 0.3 eV that replaced it. Looking afterwards, we found each measured value between our lowest and typical ones, so these quickly made cells' most strained bonds are probably weaker than those that such measurements see. Only two of three measured orders were right, as H₂ came out harder to free from silicon than from its nitride. Two barriers met their mark of 25% on average, which says little: H₂'s release from silicon was 36% too high, and SiO₂'s typical barrier for H₂O matched a value that a model only extrapolates from the growth of cracks.", "known_errors": "In 14 such reactions of small molecules, all four functionals put the top too low against CCSD(T), by 0.16 to 0.23 eV on average (12 to 18%). So their agreement doesn't bound the error, and a rate may be 10³ to 10⁴ times too high at 25 °C, though tunnelling would raise the true one. Their energies of reaction were 0.03 to 0.05 eV off (4 to 8%). At 26 bonds in films, none of them a sulphide or selenide, our second DFT code agreed in r²SCAN+rVV10 to about 0.01 eV (1 to 2%). So did a 2×2×2 mesh, but for In₂O₃ and silicon's Si–Si, where it was 0.05 to 0.08 eV higher (3 to 13%). The search can miss the molecule's lowest pose near a bond, which leaves a barrier too low. The rest is by the learned potential. In a cell twice as wide, tops moved by 0.05 eV on average (3%) and products by 0.08 eV (13%), mostly down. The choice of random bonds leaves a typical value unsure by about 0.2 eV (11% of a top, and 27% of an energy of reaction), and a lowest value depends on these cells' few most strained bonds. The search is less sure in a film with a metal. In three of six such cases, twice the effort found a top or products 0.3 to 0.4 eV lower (about half the lowest values' mean size). It moved medians by up to 0.4 eV (45% of their mean size) for H₂O, and by up to 1.9 eV (160%) for HBr in Al₂O₃, so a large molecule's typical values in a dense film mean little.", "definitions": "The molecule H–Y splits across one of the film's bonds M–X, to give M–Y and X–H. Here M is Si, X is O, and Y is the molecule's N. In a silicate X may have no second Si, so that the reaction there cuts no bridge between two Si. Energies over the free gas include the strain of making room in a cell of fixed volume, which a surface would spare, and which can outweigh the bonds' own energies in a dense film or for a large molecule. The molecule reacts alone, inside the film. A second molecule, a surface, a charge or a radical can lower the barrier greatly. Other reactions, as where H goes to an atom that isn't bonded to M, weren't searched, and may be easier or end lower. These products too may lie lower once they have moved further apart. The top is the path's highest saddle, and the barrier counts from the lowest minimum found before it, which is usually the intact molecule near the bond or bound to M. Its way through the film to that minimum isn't included, and may be the slower step. The potential also proposed other forms of the molecule and of the products near the path's two ends, and the ways between those and the path weren't followed. The energy of reaction is that of the products' lowest form found. Where the film relaxed lower once the gas was taken away, energies count from that. Rates are for one bond, by harmonic transition-state theory, with no tunnelling or back reaction. Only the molecule, M, X and X's own H vibrate, none more softly than 60 cm⁻¹. A prefactor goes with the barrier as given, and so holds the zero-point term. The rate at 1 bar is the rate once there times the chance that a molecule is there, in equilibrium with an ideal gas, and free energies have each gas at 1 bar. The film needn't last at these temperatures.", "search": "The cells have 216 such bonds. The potential searched 24 at random, and 24 more whose tops or products were their cell's lowest in a quicker look at the rest. At the random ones it found a saddle at 22, no path at 1 and products that didn't last at 1. Those counts aren't DFT's. At each bond with a barrier the potential then tried eight more poses of the intact molecule, and any in which the film had moved far or settled was passed over. DFT relaxed the lowest if it looked likely to add at least 0.08 eV and a tenth to the barrier, beyond any lasting change of the film at the path's start. ", "summary_eV": {"the lowest top over the free gas": {"r²SCAN+rVV10": 0.04, "r²SCAN": 0.35, "rev-vdW-DF2": 0.2, "PBE0-D3(BJ)": 0.01, "note": "The path's own end is only 0.06 eV under its top, so the way on to the products' lowest form may pass higher."}, "the barrier at the bond with the lowest top": {"r²SCAN+rVV10": 1.17, "r²SCAN": 1.15, "rev-vdW-DF2": 1.28, "PBE0-D3(BJ)": 1.09, "note": "The path's own end is only 0.06 eV under its top, so the way on to the products' lowest form may pass higher."}, "the lowest energy of reaction": {"r²SCAN+rVV10": -1.07, "r²SCAN": -0.76, "rev-vdW-DF2": -0.95, "PBE0-D3(BJ)": -0.97}, "a typical top over the free gas": {"r²SCAN+rVV10": 2.06, "r²SCAN": 2.39, "rev-vdW-DF2": 2.07, "PBE0-D3(BJ)": 2.07, "note": "It's over 3 bonds. A doubt at one of them: The path's stretches weren't all joined by saddles' own descents, so it may have a further hump."}, "a typical barrier": {"r²SCAN+rVV10": 2.76, "r²SCAN": 2.78, "rev-vdW-DF2": 2.61, "PBE0-D3(BJ)": 2.76, "note": "It's over 3 bonds. A doubt at one of them: The path's stretches weren't all joined by saddles' own descents, so it may have a further hump."}, "a typical energy of reaction": {"r²SCAN+rVV10": 0.97, "r²SCAN": 1.3, "rev-vdW-DF2": 1.05, "PBE0-D3(BJ)": 0.94, "note": "It's over 3 bonds."}}, "methods_agree_on": {"the sign of the lowest energy of reaction": true, "the sign of a typical energy of reaction": true, "the order of the bonds' tops": false, "the order of their energies of reaction": false}, "bonds": [{"cell": 1, "atoms_M_and_X": [78, 61], "chosen_for": "a low top", "outcome": "The path has one saddle. The barrier counts from another minimum of the molecule's, which lies 0.33 eV under the path's start. The molecule rests on another atom than M, and the barrier includes its move from there, where it may split more easily. The products' lowest form is 0.81 eV under the path's own end.", "over_the_free_gas_and_the_bare_film_eV": {"before the top": {"r²SCAN+rVV10": -1.13, "r²SCAN": -0.8, "rev-vdW-DF2": -1.08, "PBE0-D3(BJ)": -1.07}, "top": {"r²SCAN+rVV10": 0.04, "r²SCAN": 0.35, "rev-vdW-DF2": 0.2, "PBE0-D3(BJ)": 0.01}, "products": {"r²SCAN+rVV10": -0.85, "r²SCAN": -0.55, "rev-vdW-DF2": -0.57, "PBE0-D3(BJ)": -0.97}}, "barrier_eV": {"r²SCAN+rVV10": 1.17, "r²SCAN": 1.15, "rev-vdW-DF2": 1.28, "PBE0-D3(BJ)": 1.09}, "r²SCAN+rVV10": {"zero-point_energies_to_add_eV": {"before the top": 0.17, "top": 0.01, "products": 0.11}, "top's_imaginary_wavenumber_with_the_rest_of_the_film_held_per_cm": 463, "bare_film": {"M's_neighbours_Å": "O 1.61, O 1.62, O 1.65, O 1.67", "X's_neighbours_Å": "Si 1.67, Zr 2.15, Zr 2.21", "angles_at_X_from_M_degrees": [98, 105], "distances_Å": {"M–X": 1.67}, "Bader_charges": {"M": 3.22, "X": -1.48}, "gap_at_Γ_eV": {"r²SCAN+rVV10": 4.34, "PBE0-D3(BJ)": 6.26}}, "before the top": {"distances_Å": {"M–X": 1.67, "M–Y": 3.35, "Y–H": 1.03, "X–H": 2.87}, "Bader_charges": {"M": 3.21, "X": -1.48, "Y": -1.4, "H": 0.48}, "Y's_neighbours_Å": "H 1.03, H 1.03, H 1.03, Si 1.94", "other_bonds_changed": {"made": {"O–Zr": 2, "Si–N(Y)": 1}}, "gap_at_Γ_eV": {"r²SCAN+rVV10": 4.19, "PBE0-D3(BJ)": 6.12}}, "top": {"distances_Å": {"M–X": 2.9, "M–Y": 1.77, "Y–H": 1.35, "X–H": 1.15}, "Bader_charges": {"M": 3.2, "X": -1.28, "Y": -1.57, "H": 0.59}, "other_bonds_changed": {"parted": {"O–Zr": 1}}, "gap_at_Γ_eV": {"r²SCAN+rVV10": 4.19, "PBE0-D3(BJ)": 6.08}}, "products": {"distances_Å": {"M–X": 3.24, "M–Y": 1.77, "Y–H": 3.37, "X–H": 0.98}, "Bader_charges": {"M": 3.2, "X": -1.32, "Y": -1.6, "H": 0.65}, "Y's_neighbours_Å": "H 1.02, H 1.03, Si 1.77, Zr 2.39", "other_bonds_changed": {"made": {"Zr–N(Y)": 1}, "parted": {"O–Zr": 1}}, "gap_at_Γ_eV": {"r²SCAN+rVV10": 4.34, "PBE0-D3(BJ)": 6.28}}, "atoms_about_M_at_the_top_Å": "Si(M) 0.00 0.00 0.00; O -1.15 -1.02 0.46; O 0.97 0.73 1.05; O 0.82 -0.77 -1.22; N(Y) -0.92 1.31 -0.76; H(H) 0.04 1.56 -1.67; H -1.03 2.17 -0.21; H -1.84 1.09 -1.14; O(X) 1.10 1.70 -2.08; Zr 2.53 0.28 -2.32; O 3.28 1.32 -0.72; Zr 1.94 2.98 -0.66; O -1.96 0.48 -3.41; O 0.07 3.77 -1.48; Si -0.55 4.03 -2.96; O 2.95 1.01 -4.09", "rates": {"25 °C": {"log10_prefactor_per_s": 15.4, "log10_rate_once_there_per_s": -4.3, "log10_rate_at_1_bar_per_s": -4.3, "its_range_over_the_methods": [-6.1, -3.0], "free_energy_of_reaction_eV": -0.28}, "400 °C": {"log10_prefactor_per_s": 14.1, "log10_rate_once_there_per_s": 5.3, "log10_rate_at_1_bar_per_s": 4.2, "its_range_over_the_methods": [1.9, 4.4], "free_energy_of_reaction_eV": 0.35}, "900 °C": {"log10_prefactor_per_s": 13.7, "log10_rate_once_there_per_s": 8.7, "log10_rate_at_1_bar_per_s": 4.5, "its_range_over_the_methods": [3.2, 4.6], "free_energy_of_reaction_eV": 1.14}}}, "doubts": ["Some of these results are doubtful; see the notes after them."], "notes_on_the_results": {"doubts": ["The path's own end is only 0.06 eV under its top, so the way on to the products' lowest form may pass higher."]}}, {"cell": 1, "atoms_M_and_X": [80, 51], "chosen_for": "being typical", "outcome": "The path has 2 saddles. The barrier counts from another minimum of the molecule's, which lies 0.47 eV under the path's start. The molecule rests on another atom than M, and the barrier includes its move from there, where it may split more easily.", "over_the_free_gas_and_the_bare_film_eV": {"before the top": {"r²SCAN+rVV10": -0.61, "r²SCAN": -0.3, "rev-vdW-DF2": -0.42, "PBE0-D3(BJ)": -0.63}, "top": {"r²SCAN+rVV10": 1.97, "r²SCAN": 2.3, "rev-vdW-DF2": 1.93, "PBE0-D3(BJ)": 2.0}, "products": {"r²SCAN+rVV10": 0.93, "r²SCAN": 1.23, "rev-vdW-DF2": 1.06, "PBE0-D3(BJ)": 0.83}}, "barrier_eV": {"r²SCAN+rVV10": 2.58, "r²SCAN": 2.59, "rev-vdW-DF2": 2.35, "PBE0-D3(BJ)": 2.62}, "r²SCAN+rVV10": {"zero-point_energies_to_add_eV": {"before the top": 0.15, "top": 0.05, "products": 0.17}, "top's_imaginary_wavenumber_with_the_rest_of_the_film_held_per_cm": 307, "each_step's_start,_saddle_and_end_over_the_path's_start,_at_the_search's_settings,_eV": [[0.0, 2.08, 1.64], [1.64, 1.88, 1.06]], "bare_film": {"M's_neighbours_Å": "O 1.61, O 1.63, O 1.63, O 1.64", "X's_neighbours_Å": "Si 1.61, Si 1.64", "angles_at_X_from_M_degrees": [120], "distances_Å": {"M–X": 1.64}, "Bader_charges": {"M": 3.25, "X": -1.62}, "gap_at_Γ_eV": {"r²SCAN+rVV10": 4.34, "PBE0-D3(BJ)": 6.26}}, "before the top": {"distances_Å": {"M–X": 1.64, "M–Y": 3.43, "Y–H": 1.02, "X–H": 2.67}, "Bader_charges": {"M": 3.24, "X": -1.62, "Y": -1.27, "H": 0.45}, "Y's_neighbours_Å": "H 1.02, H 1.02, H 1.02, Zr 2.34", "other_bonds_changed": {"made": {"Zr–N(Y)": 1}}, "gap_at_Γ_eV": {"r²SCAN+rVV10": 4.18, "PBE0-D3(BJ)": 6.11}}, "top": {"distances_Å": {"M–X": 1.87, "M–Y": 1.81, "Y–H": 1.74, "X–H": 1.03}, "Bader_charges": {"M": 3.22, "X": -1.53, "Y": -1.55, "H": 0.66}, "other_bonds_changed": {"made": {"O–Zr": 1}}, "gap_at_Γ_eV": {"r²SCAN+rVV10": 2.73, "PBE0-D3(BJ)": 4.54}}, "products": {"distances_Å": {"M–X": 3.02, "M–Y": 1.76, "Y–H": 3.3, "X–H": 0.97}, "Bader_charges": {"M": 3.21, "X": -1.46, "Y": -1.7, "H": 0.65}, "Y's_neighbours_Å": "H 1.02, H 1.02, Si 1.76, Si 1.94", "other_bonds_changed": {"made": {"O–Zr": 2, "Si–N(Y)": 1}, "parted": {"O–Zr": 1}}, "gap_at_Γ_eV": {"r²SCAN+rVV10": 3.88, "PBE0-D3(BJ)": 5.86}}, "atoms_about_M_at_the_top_Å": "Si(M) 0.00 0.00 0.00; O -0.95 -1.31 -0.41; O -0.28 1.59 0.46; O 0.11 -0.46 1.64; N(Y) 0.42 0.61 -1.65; O(X) 1.76 -0.61 -0.09; H(H) 1.82 -0.22 -1.04; H 0.11 1.56 -1.83; H 0.23 0.06 -2.48; Si -1.41 -1.69 -1.94; Si -0.94 -0.31 2.81; O 2.24 1.41 1.40; Si 2.96 0.02 0.90; O -2.16 -0.30 -2.39; O -0.09 -1.94 -2.86; O 1.66 -3.45 0.37; O 2.60 -0.58 -2.94; O 4.21 0.07 -0.17; O 3.56 -2.43 -1.22; O 2.06 2.35 -3.45; Zr 4.47 -0.89 -2.13", "rates": {"25 °C": {"log10_prefactor_per_s": 14.3, "log10_rate_once_there_per_s": -29.3, "log10_rate_at_1_bar_per_s": -29.6, "its_range_over_the_methods": [-34.8, -28.6], "free_energy_of_reaction_eV": 1.56}, "400 °C": {"log10_prefactor_per_s": 13.4, "log10_rate_once_there_per_s": -5.8, "log10_rate_at_1_bar_per_s": -10.5, "its_range_over_the_methods": [-12.9, -10.2], "free_energy_of_reaction_eV": 2.23}, "900 °C": {"log10_prefactor_per_s": 13.2, "log10_rate_once_there_per_s": 2.2, "log10_rate_at_1_bar_per_s": -3.9, "its_range_over_the_methods": [-5.3, -3.7], "free_energy_of_reaction_eV": 3.08}}}}, {"cell": 2, "atoms_M_and_X": [83, 60], "chosen_for": "low products", "outcome": "The path has one saddle. The barrier counts from another minimum of the molecule's, which lies 0.30 eV under the path's start. The molecule rests on another atom than M, and the barrier includes its move from there, where it may split more easily.", "over_the_free_gas_and_the_bare_film_eV": {"before the top": {"r²SCAN+rVV10": -1.24, "r²SCAN": -0.95, "rev-vdW-DF2": -1.06, "PBE0-D3(BJ)": -1.23}, "top": {"r²SCAN+rVV10": 1.38, "r²SCAN": 1.7, "rev-vdW-DF2": 1.33, "PBE0-D3(BJ)": 1.49}, "products": {"r²SCAN+rVV10": -1.07, "r²SCAN": -0.76, "rev-vdW-DF2": -0.95, "PBE0-D3(BJ)": -0.97}}, "barrier_eV": {"r²SCAN+rVV10": 2.62, "r²SCAN": 2.64, "rev-vdW-DF2": 2.39, "PBE0-D3(BJ)": 2.71}, "r²SCAN+rVV10": {"zero-point_energies_to_add_eV": {"before the top": 0.13, "top": 0.01, "products": 0.12}, "top's_imaginary_wavenumber_with_the_rest_of_the_film_held_per_cm": 1127, "bare_film": {"M's_neighbours_Å": "O 1.60, O 1.61, O 1.64, O 1.68", "X's_neighbours_Å": "Si 1.68, Zr 2.11, Zr 2.29", "angles_at_X_from_M_degrees": [101, 129], "distances_Å": {"M–X": 1.68}, "Bader_charges": {"M": 3.23, "X": -1.49}, "gap_at_Γ_eV": {"r²SCAN+rVV10": 4.21, "PBE0-D3(BJ)": 6.17}}, "before the top": {"distances_Å": {"M–X": 1.66, "M–Y": 3.44, "Y–H": 1.03, "X–H": 4.9}, "Bader_charges": {"M": 3.22, "X": -1.47, "Y": -1.29, "H": 0.46}, "Y's_neighbours_Å": "H 1.02, H 1.03, H 1.03, Zr 2.34", "other_bonds_changed": {"made": {"O–Zr": 1, "Zr–N(Y)": 1}}, "gap_at_Γ_eV": {"r²SCAN+rVV10": 4.18, "PBE0-D3(BJ)": 6.18}}, "top": {"distances_Å": {"M–X": 1.89, "M–Y": 1.77, "Y–H": 1.51, "X–H": 1.18}, "Bader_charges": {"M": 3.21, "X": -1.38, "Y": -1.56, "H": 0.55}, "other_bonds_changed": {"made": {"O–Zr": 2}}, "gap_at_Γ_eV": {"r²SCAN+rVV10": 4.36, "PBE0-D3(BJ)": 6.24}}, "products": {"distances_Å": {"M–X": 3.07, "M–Y": 1.75, "Y–H": 5.39, "X–H": 0.99}, "Bader_charges": {"M": 3.2, "X": -1.3, "Y": -1.64, "H": 0.64}, "Y's_neighbours_Å": "H 1.03, H 1.03, Si 1.75, Zr 2.49", "other_bonds_changed": {"made": {"O–Zr": 1, "Zr–N(Y)": 1}}, "gap_at_Γ_eV": {"r²SCAN+rVV10": 4.39, "PBE0-D3(BJ)": 6.32}}, "atoms_about_M_at_the_top_Å": "Si(M) 0.00 0.00 0.00; O -1.54 0.48 0.36; O -0.36 -1.57 -0.60; O 0.77 1.25 0.92; N(Y) 1.05 0.33 -1.39; H(H) 1.74 -0.51 -0.35; O(X) 1.48 -0.92 0.72; H 0.85 -0.11 -2.28; H 1.50 1.24 -1.54; Zr 1.26 -3.03 0.25; Zr 2.71 0.43 1.96; O -0.31 -3.07 1.78; O 2.90 -2.37 -0.68; O 4.25 -0.31 0.60; Si 4.28 -1.62 -0.37; O 3.48 -1.57 2.77", "rates": {"25 °C": {"log10_prefactor_per_s": 14.4, "log10_rate_once_there_per_s": -29.8, "log10_rate_at_1_bar_per_s": -29.8, "its_range_over_the_methods": [-31.5, -26.0], "free_energy_of_reaction_eV": -0.48}, "400 °C": {"log10_prefactor_per_s": 13.3, "log10_rate_once_there_per_s": -6.3, "log10_rate_at_1_bar_per_s": -6.4, "its_range_over_the_methods": [-8.1, -5.4], "free_energy_of_reaction_eV": 0.16}, "900 °C": {"log10_prefactor_per_s": 12.9, "log10_rate_once_there_per_s": 1.7, "log10_rate_at_1_bar_per_s": -1.2, "its_range_over_the_methods": [-2.5, -0.9], "free_energy_of_reaction_eV": 0.98}}}}, {"cell": 2, "atoms_M_and_X": [83, 61], "chosen_for": "a low top", "outcome": "The path has one saddle. The barrier counts from another minimum of the molecule's, which lies 0.24 eV under the path's start. That minimum was found close by in another search, which may not be among these runs. The molecule rests on another atom than M, and the barrier includes its move from there, where it may split more easily.", "over_the_free_gas_and_the_bare_film_eV": {"before the top": {"r²SCAN+rVV10": -1.16, "r²SCAN": -0.89, "rev-vdW-DF2": -1.05, "PBE0-D3(BJ)": -1.11}, "top": {"r²SCAN+rVV10": 0.17, "r²SCAN": 0.46, "rev-vdW-DF2": 0.21, "PBE0-D3(BJ)": 0.23}, "products": {"r²SCAN+rVV10": -0.21, "r²SCAN": 0.09, "rev-vdW-DF2": -0.15, "PBE0-D3(BJ)": -0.15}}, "barrier_eV": {"r²SCAN+rVV10": 1.33, "r²SCAN": 1.35, "rev-vdW-DF2": 1.25, "PBE0-D3(BJ)": 1.34}, "r²SCAN+rVV10": {"zero-point_energies_to_add_eV": {"before the top": 0.11, "top": 0.01, "products": 0.09}, "top's_imaginary_wavenumber_with_the_rest_of_the_film_held_per_cm": 471, "bare_film": {"M's_neighbours_Å": "O 1.60, O 1.61, O 1.64, O 1.68", "X's_neighbours_Å": "Si 1.64, Zr 2.10, Zr 2.35", "angles_at_X_from_M_degrees": [100, 137], "distances_Å": {"M–X": 1.64}, "Bader_charges": {"M": 3.23, "X": -1.49}, "gap_at_Γ_eV": {"r²SCAN+rVV10": 4.21, "PBE0-D3(BJ)": 6.17}}, "before the top": {"distances_Å": {"M–X": 1.64, "M–Y": 4.33, "Y–H": 1.02, "X–H": 3.56}, "Bader_charges": {"M": 3.23, "X": -1.5, "Y": -1.23, "H": 0.44}, "Y's_neighbours_Å": "H 1.02, H 1.02, H 1.02, Zr 2.39", "other_bonds_changed": {"made": {"Zr–N(Y)": 1}}, "gap_at_Γ_eV": {"r²SCAN+rVV10": 4.19, "PBE0-D3(BJ)": 6.15}}, "top": {"distances_Å": {"M–X": 2.84, "M–Y": 1.79, "Y–H": 1.22, "X–H": 1.28}, "Bader_charges": {"M": 3.2, "X": -1.28, "Y": -1.58, "H": 0.58}, "other_bonds_changed": {"made": {"O–Zr": 2}, "parted": {"O–Zr": 2}}, "gap_at_Γ_eV": {"r²SCAN+rVV10": 4.21, "PBE0-D3(BJ)": 6.18}}, "products": {"distances_Å": {"M–X": 2.96, "M–Y": 1.76, "Y–H": 2.45, "X–H": 0.97}, "Bader_charges": {"M": 3.19, "X": -1.31, "Y": -1.66, "H": 0.64}, "Y's_neighbours_Å": "H 1.02, H 1.03, Si 1.76, Zr 2.53", "other_bonds_changed": {"made": {"O–Zr": 2, "Zr–N(Y)": 1}, "parted": {"O–Zr": 2}}, "gap_at_Γ_eV": {"r²SCAN+rVV10": 4.18, "PBE0-D3(BJ)": 6.15}}, "atoms_about_M_at_the_top_Å": "Si(M) 0.00 0.00 0.00; O -1.58 0.16 0.28; O 0.94 -1.17 0.62; O 0.86 1.24 0.60; N(Y) 0.16 0.09 -1.78; H(H) 0.12 -1.12 -1.93; H 1.03 0.49 -2.14; H -0.62 0.49 -2.31; O(X) -0.10 -2.34 -1.60; Zr 1.03 -3.25 -0.05; O -2.59 -1.18 -2.44; O 2.70 -2.50 -0.81; Zr -1.94 -2.97 -1.98; O -0.55 -4.69 -0.97", "rates": {"25 °C": {"log10_prefactor_per_s": 13.8, "log10_rate_once_there_per_s": -8.7, "log10_rate_at_1_bar_per_s": -8.7, "its_range_over_the_methods": [-9.1, -7.4], "free_energy_of_reaction_eV": 0.33}, "400 °C": {"log10_prefactor_per_s": 12.6, "log10_rate_once_there_per_s": 2.7, "log10_rate_at_1_bar_per_s": 2.6, "its_range_over_the_methods": [1.0, 2.8], "free_energy_of_reaction_eV": 0.94}, "900 °C": {"log10_prefactor_per_s": 12.3, "log10_rate_once_there_per_s": 6.6, "log10_rate_at_1_bar_per_s": 4.0, "its_range_over_the_methods": [2.7, 4.0], "free_energy_of_reaction_eV": 1.71}}}}, {"cell": 2, "atoms_M_and_X": [86, 18], "chosen_for": "being typical", "outcome": "The path has 3 saddles. The molecule rests on another atom than M, and the barrier includes its move from there, where it may split more easily. With the rest of the film held, the reacting atoms have no unstable vibration at the top, so their softest stands in for it, and any rate is rougher.", "over_the_free_gas_and_the_bare_film_eV": {"before the top": {"r²SCAN+rVV10": -0.25, "r²SCAN": 0.06, "rev-vdW-DF2": -0.14, "PBE0-D3(BJ)": -0.2}, "top": {"r²SCAN+rVV10": 2.21, "r²SCAN": 2.56, "rev-vdW-DF2": 2.15, "PBE0-D3(BJ)": 2.33}, "products": {"r²SCAN+rVV10": 0.9, "r²SCAN": 1.25, "rev-vdW-DF2": 0.94, "PBE0-D3(BJ)": 0.98}}, "barrier_eV": {"r²SCAN+rVV10": 2.47, "r²SCAN": 2.5, "rev-vdW-DF2": 2.29, "PBE0-D3(BJ)": 2.53}, "r²SCAN+rVV10": {"zero-point_energies_to_add_eV": {"before the top": 0.17, "top": 0.14, "products": 0.11}, "each_step's_start,_saddle_and_end_over_the_path's_start,_at_the_search's_settings,_eV": [[-1.88, 0.62, 0.11], [0.11, 0.11, -0.13], [-0.13, 0.36, -0.69]], "bare_film": {"M's_neighbours_Å": "O 1.58, O 1.61, O 1.62, O 1.68", "X's_neighbours_Å": "Si 1.65, Si 1.68, Zr 2.47", "angles_at_X_from_M_degrees": [87, 123], "distances_Å": {"M–X": 1.68}, "Bader_charges": {"M": 3.24, "X": -1.64}, "gap_at_Γ_eV": {"r²SCAN+rVV10": 4.21, "PBE0-D3(BJ)": 6.17}}, "before the top": {"distances_Å": {"M–X": 1.68, "M–Y": 3.47, "Y–H": 1.02, "X–H": 3.54}, "Bader_charges": {"M": 3.23, "X": -1.64, "Y": -1.29, "H": 0.47}, "Y's_neighbours_Å": "H 1.01, H 1.02, H 1.02, Zr 2.30", "other_bonds_changed": {"made": {"Zr–N(Y)": 1}}, "gap_at_Γ_eV": {"r²SCAN+rVV10": 4.2, "PBE0-D3(BJ)": 6.11}}, "top": {"distances_Å": {"M–X": 2.15, "M–Y": 1.91, "Y–H": 1.02, "X–H": 2.49}, "Bader_charges": {"M": 3.21, "X": -1.57, "Y": -1.42, "H": 0.42}, "other_bonds_changed": {"made": {"O(X)–Zr": 1}, "parted": {"O(X)–Zr": 1}}, "gap_at_Γ_eV": {"r²SCAN+rVV10": 3.46, "PBE0-D3(BJ)": 5.45}}, "products": {"distances_Å": {"M–X": 2.92, "M–Y": 1.83, "Y–H": 2.93, "X–H": 1.01}, "Bader_charges": {"M": 3.2, "X": -1.5, "Y": -1.62, "H": 0.68}, "Y's_neighbours_Å": "H 1.03, H 1.03, Si 1.83, Zr 2.67", "other_bonds_changed": {"made": {"O(X)–Zr": 1, "Zr–N(Y)": 1}, "parted": {"O(X)–Zr": 1}}, "gap_at_Γ_eV": {"r²SCAN+rVV10": 4.31, "PBE0-D3(BJ)": 6.23}}, "atoms_about_M_at_the_top_Å": "Si(M) 0.00 0.00 0.00; O 1.27 0.38 0.87; O -1.06 -1.06 0.62; O -0.88 1.45 -0.04; N(Y) -0.24 0.11 -1.89; O(X) 1.29 -1.64 -0.51; H 0.16 1.01 -2.20; H -1.24 0.18 -2.13; H(H) 0.19 -0.59 -2.49; Si 2.27 -1.22 -1.72; O 2.34 0.37 -2.07; O -0.46 2.90 -2.26; O -1.98 -2.11 -2.44; O 1.62 -1.95 -3.07; O -0.57 -3.93 -0.69; O 3.75 -1.69 -1.22; Zr 3.34 -3.04 0.19; Zr -0.57 -2.31 -4.14; O -0.49 -0.53 -4.90", "rates": {"25 °C": {"log10_prefactor_per_s": 12.9, "log10_rate_once_there_per_s": -28.8, "log10_rate_at_1_bar_per_s": -35.0, "its_range_over_the_methods": [-40.9, -33.9], "free_energy_of_reaction_eV": 1.49}, "400 °C": {"log10_prefactor_per_s": 12.7, "log10_rate_once_there_per_s": -5.7, "log10_rate_at_1_bar_per_s": -13.1, "its_range_over_the_methods": [-15.7, -12.6], "free_energy_of_reaction_eV": 2.15}, "900 °C": {"log10_prefactor_per_s": 12.7, "log10_rate_once_there_per_s": 2.1, "log10_rate_at_1_bar_per_s": -5.5, "its_range_over_the_methods": [-7.1, -5.3], "free_energy_of_reaction_eV": 3.0}}}, "doubts": ["Some of these results are doubtful; see the notes after them."], "notes_on_the_results": {"doubts": ["The path's stretches weren't all joined by saddles' own descents, so it may have a further hump."]}}, {"cell": 2, "atoms_M_and_X": [87, 15], "chosen_for": "being typical", "outcome": "The path has one saddle. The barrier counts from another minimum of the molecule's, which lies 0.44 eV under the path's start. The molecule rests on another atom than M, and the barrier includes its move from there, where it may split more easily. With the rest of the film held, the reacting atoms have no unstable vibration at the top, so their softest stands in for it, and any rate is rougher. The products' lowest form is 0.08 eV under the path's own end.", "over_the_free_gas_and_the_bare_film_eV": {"before the top": {"r²SCAN+rVV10": -1.24, "r²SCAN": -0.95, "rev-vdW-DF2": -1.06, "PBE0-D3(BJ)": -1.23}, "top": {"r²SCAN+rVV10": 1.99, "r²SCAN": 2.3, "rev-vdW-DF2": 2.13, "PBE0-D3(BJ)": 1.9}, "products": {"r²SCAN+rVV10": 1.08, "r²SCAN": 1.41, "rev-vdW-DF2": 1.16, "PBE0-D3(BJ)": 1.01}}, "barrier_eV": {"r²SCAN+rVV10": 3.23, "r²SCAN": 3.25, "rev-vdW-DF2": 3.18, "PBE0-D3(BJ)": 3.13}, "r²SCAN+rVV10": {"zero-point_energies_to_add_eV": {"before the top": 0.12, "top": 0.05, "products": 0.12}, "bare_film": {"M's_neighbours_Å": "O 1.57, O 1.64, O 1.64, O 1.67", "X's_neighbours_Å": "Si 1.64, Zr 2.12, Zr 2.26", "angles_at_X_from_M_degrees": [113, 132], "distances_Å": {"M–X": 1.64}, "Bader_charges": {"M": 3.22, "X": -1.52}, "gap_at_Γ_eV": {"r²SCAN+rVV10": 4.21, "PBE0-D3(BJ)": 6.17}}, "before the top": {"distances_Å": {"M–X": 1.64, "M–Y": 5.58, "Y–H": 1.02, "X–H": 6.29}, "Bader_charges": {"M": 3.22, "X": -1.52, "Y": -1.29, "H": 0.47}, "Y's_neighbours_Å": "H 1.02, H 1.02, H 1.03, Zr 2.35", "other_bonds_changed": {"made": {"O–Zr": 1, "Zr–N(Y)": 1}}, "gap_at_Γ_eV": {"r²SCAN+rVV10": 4.19, "PBE0-D3(BJ)": 6.18}}, "top": {"distances_Å": {"M–X": 1.72, "M–Y": 2.4, "Y–H": 2.35, "X–H": 1.04}, "Bader_charges": {"M": 3.2, "X": -1.48, "Y": -1.44, "H": 0.64}, "other_bonds_changed": {"made": {"O–Zr": 1, "Zr–N(Y)": 1}, "parted": {"O–Zr": 1}}, "gap_at_Γ_eV": {"r²SCAN+rVV10": 3.48, "PBE0-D3(BJ)": 5.33}}, "products": {"distances_Å": {"M–X": 2.5, "M–Y": 1.89, "Y–H": 3.79, "X–H": 0.97}, "Bader_charges": {"M": 3.21, "X": -1.31, "Y": -1.55, "H": 0.62}, "Y's_neighbours_Å": "H 1.01, H 1.03, Si 1.89, Zr 2.21", "other_bonds_changed": {"made": {"O–Zr": 1, "O–Si(M)": 1, "Zr–N(Y)": 1}, "parted": {"O–Zr": 1}}, "gap_at_Γ_eV": {"r²SCAN+rVV10": 4.05, "PBE0-D3(BJ)": 6.0}}, "atoms_about_M_at_the_top_Å": "Si(M) 0.00 0.00 0.00; O -1.34 -0.84 -0.05; O 1.30 0.33 0.94; O -0.58 1.60 0.04; O(X) 0.55 -0.25 -1.61; H(H) 0.35 -1.28 -1.63; N(Y) 1.09 -2.09 0.44; O -0.46 -0.25 2.73; H 1.98 -2.06 -0.06; Zr 1.29 -1.36 2.43; O 2.20 2.00 -0.87; H 0.74 -3.03 0.28; Zr 2.68 -0.05 -1.98; O -0.26 -2.62 -2.14; Zr -2.20 -2.41 -1.11; O -2.16 -1.14 -2.90; O 2.57 -2.06 -1.99; O -0.16 -2.83 2.68; Zr -0.30 -1.37 -3.91; O 3.53 -1.43 1.84; Zr 1.59 -3.63 -2.43; O 1.53 -0.49 -4.39", "rates": {"25 °C": {"log10_prefactor_per_s": 13.3, "log10_rate_once_there_per_s": -41.2, "log10_rate_at_1_bar_per_s": -41.2, "its_range_over_the_methods": [-41.6, -39.5], "free_energy_of_reaction_eV": 1.66}, "400 °C": {"log10_prefactor_per_s": 12.6, "log10_rate_once_there_per_s": -11.6, "log10_rate_at_1_bar_per_s": -11.7, "its_range_over_the_methods": [-13.2, -10.9], "free_energy_of_reaction_eV": 2.31}, "900 °C": {"log10_prefactor_per_s": 12.3, "log10_rate_once_there_per_s": -1.5, "log10_rate_at_1_bar_per_s": -4.2, "its_range_over_the_methods": [-5.6, -3.8], "free_energy_of_reaction_eV": 3.12}}}}], "run_times": ["r²SCAN+rVV10 relaxation of the film alone, in VASP, 3 runs (108 atoms): 262 to 755 s each on 16 vCPUs (AMD EPYC, Intel Xeon).", "a search for the reaction's paths with the learned potential PET-MAD and D3(BJ), 3 runs (112 atoms): 6,843 to 9,810 s each on 8 vCPUs (AMD EPYC).", "r²SCAN+rVV10 search for the saddle and its two sides, in VASP, with the learned potential PET-MAD choosing the steps, 6 runs (112 atoms): 2,138 to 18,448 s each on 16 vCPUs (AMD EPYC, Intel Xeon).", "r²SCAN+rVV10 relaxation of the products, in VASP, with the learned potential PET-MAD choosing the steps, 6 runs (112 atoms): 230 to 724 s each on 16 vCPUs (AMD EPYC, Intel Xeon).", "r²SCAN+rVV10 relaxation of the film once the gas is taken out, in VASP, with the learned potential PET-MAD choosing the steps, 6 runs (108 atoms): 572 to 1,070 s each on 16 vCPUs (AMD EPYC, Intel Xeon).", "a search for the molecule's other poses with the learned potential PET-MAD and D3(BJ), 6 runs (112 atoms): 91 to 187 s each on 4 vCPUs (AMD EPYC, Intel Xeon).", "single points in r²SCAN+rVV10, then rev-vdW-DF2, then r²SCAN, then PBE0-D3(BJ), in VASP, 21 runs (4 to 112 atoms): 165 to 4,357 s each on 16 vCPUs (AMD EPYC, Intel Xeon).", "r²SCAN+rVV10 vibrations of the reacting atoms, by finite differences, in VASP, 24 runs (108 to 112 atoms): 633 to 4,213 s each on 16 vCPUs (AMD EPYC, Intel Xeon).", "r²SCAN+rVV10 single points with no spin, opposed spins and as a triplet, in VASP, 12 runs (112 atoms): 777 to 2,061 s each on 16 vCPUs (AMD EPYC, Intel Xeon).", "r²SCAN+rVV10 relaxation and vibrations of the free gas, in VASP (4 atoms): 650 s on 16 vCPUs (Intel Xeon)."]}